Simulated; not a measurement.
{"formula": "CeSe4Br6", "space_group": "P-1", "property": "Bader charges", "method": {"name": "r²SCAN+rVV10, with Bader's analysis of the density", "program": "our DFT code", "known_error": "In our tests on over 100 crystals, our DFT code's and VASP's mean charges of an element differed by 0.01 e in the median, and by about 0.3 e at most, in perchlorates, where our DFT code's match a calculation with all the electrons."}, "notes": ["A Bader charge is not an oxidation state: in a salt it's usually smaller, and in an alloy it also counts how the atoms share the space.", "Our own script averages the atoms' charges, and gives any maximum of the density on a bond between two like atoms of a non-metal or metalloid to those atoms.", "The remaining notes are on the crystal's structure and ground state.", "r²SCAN leaves the 4f electron of trivalent Ce at the Fermi level, which can make an insulator a metal. A partly filled 4f shell has several states in r²SCAN, and a calculation can end in one that is up to 0.1 eV per atom above the lowest."], "caution": "The crystal's structure or ground state is in some doubt; see the notes after the results.", "structure": {"cell": {"a": 6.767, "b": 7.007, "c": 7.704, "alpha": 93, "beta": 99.53, "gamma": 100.06}, "sites": [["Ce", "1a", 0, 0, 0], ["Se", "2i", 0.3025, 0.5413, 0.3613], ["Se", "2i", 0.37, 0.2879, 0.5295], ["Br", "2i", 0.0757, 0.8226, 0.6854], ["Br", "2i", 0.1941, 0.3538, 0.9209], ["Br", "2i", 0.3676, 0.934, 0.1899]], "relaxed_in": "r²SCAN+rVV10", "starting_structure": "a calculated one from the Alexandria database"}, "values": {"mean_charges_e": {"Ce": 2.04, "Se": 0.27, "Br": -0.52}, "mean_basin_volumes_Å3": {"Ce": 18.8, "Se": 26.4, "Br": 37.7}}, "ground_state": {"method": "r²SCAN+rVV10", "program": "our DFT code", "energy_above_hull_meV_per_atom": 14, "magnetic_order": "none"}, "notes_on_the_results": {"notes": ["The remaining notes are on the crystal's structure and ground state.", "In our tests on crystals of molecules, so narrow a gap in r²SCAN+rVV10 was typically 25 to 40% narrower than HSE06's, which may itself be too narrow.", "Its Ce comes out tetravalent, with no moment, which is doubtful in a compound without N, O, F or Cl: in our tests Ce was trivalent in all 30 such compounds that had a gap and a measured structure, though most of their formulas ask for that. So the real crystal, if it exists, may have moments on Ce, and then a narrower gap or none, whatever the method's usual error."]}, "run_times": {"this_property": ["Our DFT code, r²SCAN+rVV10 single point with Bader charges (11 atoms, 120 k-points): 55 s on 16 vCPUs (Intel Xeon)."]}}